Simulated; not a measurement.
{"formula": "KNpO4", "space_group": "P2_1/c", "property": "Mössbauer parameters", "of": {"nucleus": "237Np"}, "method": {"name": "r²SCAN", "program": "dft", "known_error": "In our tests its isomer shifts missed 6 measured ones by 6 mm/s on average, of a range of 92."}, "notes": ["The parameters are for atoms at rest. They are calculated with harder PAW data than usual. Velocities are for the γ ray of 59.54 keV. The coupling is eQVzz, for the ground level's tabulated quadrupole moment Q of +3886 mb (Stone, IAEA, INDC(NDS)-0833, 2021).", "The isomer shift is against NpAl₂, from the density at the nucleus by a straight line that is fitted to the measured shifts of 6 sites. So few sites, of which only one is in a metal, make the known error itself unsure. The one of Np(VI) was missed by 16 mm/s when it was left out of the fit. We haven't compared this nucleus's calculated couplings with measured ones.", "Spin–orbit coupling is left out, which can move the gradients at and beside Np. In our tests it moved some heavy elements' by next to nothing, and Bi's in Bi₂Se₃ by over half.", "The remaining notes are on the crystal's structure and ground state.", "Where empty 5f levels set the gap, that in r²SCAN can be far narrower than a hybrid functional's, and we haven't tested it against measurement.", "With spin–orbit coupling a gap in r²SCAN is usually too narrow, so it needn't be nearer the real one than the gap without."], "structure": {"cell": {"a": 6.207, "b": 5.762, "c": 5.829, "beta": 101.48}, "sites": [["K", "2a", 0, 0, 0], ["Np", "2d", 0.5, 0, 0.5], ["O", "4e", 0.2201, 0.1118, 0.4593], ["O", "4e", 0.4036, 0.6985, 0.7251]], "relaxed_in": "r²SCAN", "starting_structure": "a calculated one from the Alexandria database"}, "values": {"sites": {"Np": {"isomer_shift_mm_per_s": -76, "quadrupole_coupling_mm_per_s": 169.14, "Vzz_1e21_V_per_m2": 86.4, "asymmetry": 0.37, "Vzz_axis": "towards a neighbouring O"}}}, "ground_state": {"method": "r²SCAN", "program": "dft", "energy_above_hull_meV_per_atom": 46, "magnetic_order": "none"}, "run_times": {"this_property": ["r²SCAN single point with electric field gradients (12 atoms, 200 k-points, 800 eV cutoff): 93 s on 4 vCPUs (Intel Xeon)."]}}